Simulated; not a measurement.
{"formula": "RbAg2Hg2F7", "space_group": "Immm", "property": "orbital make-up of the electronic states", "method": {"name": "r²SCAN, with Löwdin's projections of the states", "program": "our DFT code", "known_error": "In our tests on 61 crystals, our DFT code and VASP agreed within 0.05 eV on a centre and 1 point on a share nine times in ten, but another choice of orbitals often changes a share by 10 to 60% of itself, and typically moves a centre by 0.1 eV, or by 0.3 for an early metal's d and 0.7 for a metal's p."}, "notes": ["Our DFT code projects the states on free atoms' orbitals, made orthogonal by Löwdin's method, and our own script averages over energy, so counts and shares are approximate.", "A shell's centre is the mean energy of the middle 80% of its filled states, over all its element's atoms, and its marks are the means around their 10% and 90% points. Its count includes its share of the bonds, so a formally empty shell has one too.", "What a shell has below the lowest energy that is counted, as in the 2s bands of N, O and F, is left out, so its count can be short.", "Energies are from the valence-band top, and states are counted down to −12 eV, or −17 for Rb 4p and Hg 5d. A shell may have gaps between its marks, so its centre is a mean and needn't be a level. Weight in a distant band can pull a mark far out, and the centre too.", "The shares of the highest filled and the lowest empty state are means over any states that are degenerate with them. Those within 0.3 eV can differ, since a flatter band nearby can outweigh that state.", "These states are calculated without spin–orbit coupling, which would split Hg 5d and Rb 4p.", "The remaining notes are on the crystal's structure and ground state.", "r²SCAN puts Cu's and Ag's filled d levels too high, so such a compound's gap is typically 1 to 2 eV too narrow, and can close."], "caution": "Some of these results are doubtful; see the notes after them.", "values": {"filled_shells": {"Rb 4p": {"electrons_per_atom": 6.0, "centre_eV": -9.4, "lower_mark_eV": -9.5, "upper_mark_eV": -9.3}, "Ag 4d": {"electrons_per_atom": 9.9, "centre_eV": -1.31, "lower_mark_eV": -3.3, "upper_mark_eV": -0.6}, "Hg 5d": {"electrons_per_atom": 9.9, "centre_eV": -5.28, "lower_mark_eV": -6.6, "upper_mark_eV": -2.6}, "F 2p": {"electrons_per_atom": 5.7, "centre_eV": -3.76, "lower_mark_eV": -6.0, "upper_mark_eV": -1.9}}, "shares_within_0.3_eV_of_the_valence_band_top_percent": {"Ag 4d": 73, "F 2p": 25, "the rest": 1}, "shares_within_0.3_eV_of_the_conduction_band_bottom_percent": {"F 2p": 10, "Ag 4d": 1, "the rest": 89}, "shares_of_the_highest_filled_state_percent": {"Ag 4d": 72, "F 2p": 27, "the rest": 1}, "shares_of_the_lowest_empty_state_percent": {"F 2p": 7, "Ag 4d": 1, "the rest": 92}}, "structure": {"cell": {"a": 4.469, "b": 4.785, "c": 19.537}, "sites": [["Rb", "2a", 0, 0, 0], ["Ag", "4j", 0.5, 0, 0.2257], ["Hg", "4i", 0, 0, 0.3853], ["F", "2c", 0.5, 0.5, 0], ["F", "4i", 0, 0, 0.2652], ["F", "4j", 0.5, 0, 0.1017], ["F", "4j", 0.5, 0, 0.3793]], "relaxed_in": "r²SCAN", "starting_structure": "a calculated one from the Alexandria database"}, "ground_state": {"method": "r²SCAN", "program": "our DFT code", "energy_above_hull_meV_per_atom": 55, "magnetic_order": "none"}, "notes_on_the_results": {"notes": ["The highest energy at which Rb 4p holds most of the states is −9.24 eV, and the next band begins 1.95 eV above that.", "The rest of the states lies in shells that aren't named, such as most elements' outer s, or in no orbital, as between the atoms. At the conduction-band bottom it is so large that the named shells are a poor description. Most metals' empty p shells aren't projected on, so their neighbours' counts and shares take in part of that weight."]}, "run_times": {"this_property": ["Our DFT code, r²SCAN single point with density of states (12 atoms, 7×7×7 k-mesh, 13×13×13 k-mesh for the density of states): 71 s on 16 vCPUs (Intel Xeon)."]}}